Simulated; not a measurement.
{"formula": "Tl4Y3PaTe8", "space_group": "R-3m", "property": "altermagnetism and spin splitting", "method": {"name": "r²SCAN+rVV10", "program": "dft", "known_error": "Its classing of a given order agreed with a second analysis for all 137 antiferromagnets in our tests, so it is as sure as the calculated order and structure."}, "notes": ["These values belong to the calculated collinear order, which may well not be the real one, and another order would have others.", "The values leave out spin–orbit coupling.", "The remaining notes are on the crystal's structure and ground state.", "Few compounds of Pa have been made, so a missing competing phase is likelier than usual.", "A partly filled 5f shell has several states in r²SCAN, and a calculation can end in one that is up to 0.1 eV per atom above the lowest, with another gap and another ranking of the magnetic orders. In our tests, r²SCAN's volumes for metals with moments on uranium, plutonium or americium ran from 6% too small to 15% too large.", "r²SCAN+rVV10 can give a metal moments that are too large, or that the real one lacks, and can choose the wrong order."], "caution": "The crystal's structure or ground state is in some doubt; see the notes after the results.", "structure": {"cell": {"a": 8.833, "c": 24.424}, "sites": [["Tl", "3a", 0, 0, 0], ["Tl", "9e", 0.5, 0, 0], ["Y", "9d", 0.5, 0, 0.5], ["Pa", "3b", 0, 0, 0.5], ["Te", "6c", 0, 0, 0.2383], ["Te", "18h", 0.1646, 0.8354, 0.0937]], "relaxed_in": "r²SCAN+rVV10", "starting_structure": "a calculated one from the Alexandria database"}, "values": {"is_altermagnet": false, "largest_spin_moment_within_a_sphere_μB": 1.47}, "ground_state": {"method": "r²SCAN+rVV10", "program": "dft", "energy_above_hull_meV_per_atom": 26, "magnetic_order": "antiferromagnetic", "kind_of_order_is_decided_in_this_method": false}, "notes_on_the_results": {"notes": ["In the calculated order, spins are parallel out to 8.83 Å, and opposed in all of the Pa–Pa pairs at 9.61 Å and in all at 13.05 Å. The real crystal's pattern can be another.", "It isn't an altermagnet, since a translation takes one spin's atoms to the other's, which makes the two spins' bands the same at every k-point. None of the orders that were searched is one.", "The remaining notes are on the crystal's structure and ground state.", "The moments on protactinium are the spins alone, without the orbital moment, which opposes the spin and is usually as large or larger. The real moments on protactinium, and their order, may be quite different, and in many such metals they vanish.", "The magnetic order is undecided, since the lowest states are too close to rank with confidence.", "A distortion to a lower symmetry strains the crystal by up to 0.3%, which is averaged out in the structure that is given.", "The ground state's Fermi level lies about 0.3 eV above a gap of about 0.6 eV, with 4 electrons between them for every 32 atoms. DFT can miss strong correlation in the 5f bands of protactinium, so the real states at the Fermi level may be quite different.", "Spin–orbit coupling takes the ground state's density of states at the Fermi level from 0.18 to 0.22 per eV per atom."]}}